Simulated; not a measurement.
{"title": "Electromigration: the electrons' wind on dissolved Cu as it jumps into a vacancy of Ru", "method": "Plane-wave PAW DFT, at 570 eV with a Fermi–Dirac smearing of 0.1 eV and no spin–orbit coupling, in a cell of 72 sites at the cold lattice. r²SCAN relaxed this named jump's ends, from shaken starts, and its path, by a nudged elastic band of five images, and searched its start and top for lower electronic states. Other routes through the crystal weren't searched here. On a spline through that band, and with no further relaxation, 9 images (half of them by symmetry) gave self-consistent Hamiltonians on 6×6×6 k-points, which the program projected on s, p and d orbitals on 2×2×2. The highest energy is that of a parabola through the top three. The wind is from our own script, and not from that program. It sets each Hamiltonian into the infinite crystal, solves for the scattered waves at the Fermi level (broadened by 0.06 eV) to all orders, fills them as a current would with one relaxation time for all, and sums their work on the atom and its yielding neighbours. Between images it interpolates the Hamiltonians by a cubic, and takes more points of that wherever the force peaks. PBEsol, RPBE and LAK take the same path, scaled to each one's own volume of the crystal, and start from the same spin state. This is a jump in the bulk, whereas atoms in a thin line mostly move along its boundaries and faces. LAK's energies aren't given.", "our tests": "From cells of 64 sites to ones of 108 or 125, r²SCAN's K changed by 1 to 11% for the own atoms of Al, Cu and Mo, by 9 µΩ·cm (over half of a value near zero) for Rh's, and by 40% for Ni in NiAl. From about 100 sites to twice as many, it changed by 7% for that jump and by 4% for one of Al in CuAl2. Twice as many images changed it by 2% or less for Mn in Cu and Nb in Al3Nb, by 3 and 12 µΩ·cm (17% and nearly all, of values near zero) for Ir in IrAl and Rh in RhSi, and by 6 to 48% for Co in Cu, Rh, Ir, W and Co2Si, whose electronic state seems to switch on the way. A band of 11 images changed it by at most 5% in five crooked jumps, and twice the broadening raised Mo's by 11%. On unrelaxed jumps in PBEsol, a rough second route through the program's own linear response gave the force at the top within about 15% in Cu and Al and 35% in Mo. The single relaxation time is untested, and matters most where electrons and holes nearly cancel.", "lab check": "This method missed its lab check. Against 14 firmly measured effective charges times resistivities, nearly all in noble or simple metals, the main method had the wrong sign in 1 (sodium, whose cold cell distorted), and erred by a factor of 1.7 on average, with a wrong sign counted as tenfold. Against 14 less certain ones it had the wrong sign in 4, and the factor was 3.3. In transition metals its sign was wrong in 3 of 4. Most measurements include the direct force, and laboratories differ severalfold. We found none for Ru, Mo, Rh, Ir, W or a compound.", "host": {"formula": "Ru", "structure": "hcp", "space group": "P6_3/mmc (194)", "a, b and c in r²SCAN, Å": [2.705, 2.705, 4.264]}, "jump": {"sites": "from the Ru site to another", "length, Å": 2.7, "in units of a, b and c": [1.0, 1.0, 0.0], "its path, in r²SCAN": "With its copies this jump leads only within layers."}, "result": {"about": "K is the current's work over the whole jump, divided by the jump's length, the charge e and the current density. It's negative where the atom is pushed along the electrons' flow, towards the anode, and K over the metal's resistivity is the wind's part of this jump's effective charge Z*. The field's direct force isn't in it. An element's measured Z* combines all the jumps that carry it through the crystal, and a solute's also has the flow of vacancies around it.", "the wind's coefficient K, in µΩ·cm, for a current along the jump": {"r²SCAN": 2, "PBEsol": 1, "RPBE": 3, "LAK": 4}, "K with the Fermi level 0.05 eV lower and higher, in r²SCAN": [2, 3], "direction": "The direction is uncertain, as a value lies within 20 µΩ·cm of zero or changes sign with the Fermi level. K's real sign may be the opposite, since this method often had the wrong sign against the few, uncertain measurements in transition metals.", "the size of its mean force at 10 MA/cm², in r²SCAN, eV/µm": 0.002, "the highest energy over the start, with no current, eV": {"r²SCAN": 1.16, "PBEsol": 1.23, "RPBE": 1.08}, "rates": {"about": "The common logarithm of (kT/h) exp(−E/kT), per second, for this jump once the vacancy is there, with the highest energy as E. The prefactor is assumed, so it may be a power of ten or two off. In our tests, larger cells changed such barriers by up to 7%, or by up to about 2.5 powers of ten at 105 °C.", "105 °C": {"r²SCAN": -2.6, "PBEsol": -3.5, "RPBE": -1.5}, "400 °C": {"r²SCAN": 4.5, "PBEsol": 3.9, "RPBE": 5.1}}}, "along the path, in r²SCAN": {"the atom's progress along the jump at each image, Å": [0.03, 0.35, 0.68, 1.01, 1.35, 1.69, 2.03, 2.36, 2.68], "energy at each image, eV": [0.0, 0.2, 0.64, 1.02, 1.16, 1.02, 0.64, 0.2, 0.0], "K in each stretch between images, µΩ·cm": [-28, 9, 27, 1, 1, 26, 9, -28], "its nearest atoms in r²SCAN, Å": {"at the start": ["4 Ru at 2.64", "2 Ru at 2.66", "1 Ru at 2.69", "2 Ru at 2.70", "1 Ru at 2.72", "1 Ru at 2.77"], "at the top": ["1 Ru at 2.36", "2 Ru at 2.43", "1 Ru at 2.52", "4 Ru at 2.83"]}, "the whole defect's resistivity, µΩ·cm per at.%": {"by our script, with Ziman's formula, along the jump": {"at the start": 9.51, "at the middle image": 11.1}, "at the start, as a mean over directions": {"by that formula": 9.96, "by the program's own solver, in r²SCAN": 9.66}}}, "series": ["The electrons' wind on dissolved Cu in conductors for wiring", "The electrons' wind on atoms that jump 2.70 Å into a vacancy of Ru"], "structures, in r²SCAN": {"crystal": {"primitive vectors, Å": [[2.7045, 0.0, 0.0], [-1.3523, 2.3422, 0.0], [0.0, 0.0, 4.2635]], "atoms, Å": ["Ru 0 1.5615 1.0659", "Ru 1.3523 0.7807 3.1976"], "supercell, in primitive vectors": [[2, 4, 0], [-4, -2, 0], [0, 0, 3]]}, "the jump's two sites, Å": [[0.0, 1.5615, 1.0659], [1.3523, 3.9036, 1.0659]], "the atom and its nearest at the start, from its first site": ["Cu 0.005 0.028 0", "Ru 1.344 -0.758 2.133", "Ru 1.344 -0.758 -2.133", "Ru 0.022 1.573 2.141", "Ru 0.022 1.573 -2.14", "Ru -1.339 -0.787 2.14", "Ru -1.339 -0.786 -2.14", "Ru -1.354 2.352 -0.001", "Ru 2.705 0.012 0", "Ru -2.697 -0.001 0", "Ru 1.343 -2.341 0", "Ru -1.37 -2.38 0", "Ru 2.669 1.577 2.119", "Ru 2.669 1.577 -2.119", "Ru -2.708 1.554 2.131", "Ru -2.708 1.553 -2.131", "Ru -0.001 -3.117 2.126", "Ru -0.002 -3.117 -2.126", "Ru -0.002 0.008 4.256", "Ru -0.002 0.008 -4.256"], "the atom and its nearest at the top, from its first site": ["Cu 0.815 1.094 0", "Ru 2.862 -0.089 0", "Ru -0.027 1.577 -2.232", "Ru -0.027 1.577 2.232", "Ru -1.367 2.351 0", "Ru 2.657 1.566 2.097", "Ru 2.657 1.565 -2.098", "Ru 1.326 -0.74 2.096", "Ru 1.326 -0.742 -2.097", "Ru 4.055 2.344 0", "Ru 1.351 -2.342 0", "Ru 1.373 3.867 -2.125", "Ru 1.373 3.867 2.126", "Ru -1.312 -0.782 2.127", "Ru -1.312 -0.782 -2.126", "Ru 0.035 4.661 -0.001", "Ru -2.666 -0.017 0", "Ru 2.733 4.698 0", "Ru -1.349 -2.372 0"]}, "run_times": ["r²SCAN relaxation of the perfect crystal (2 atoms): 9 s on 8 vCPUs (AMD EPYC).", "r²SCAN relaxations and nudged elastic band in the DFT code (71 atoms): 10,674 s on 16 vCPUs (AMD EPYC 9755).", "r²SCAN single points along a jump, with their models in local orbitals, in the DFT code (71 atoms): 1,911 s on 16 vCPUs (AMD EPYC).", "PBEsol stresses of the perfect crystal, for its volume, in the DFT code (2 atoms): 14 s on 8 vCPUs (AMD EPYC).", "PBEsol single points along a jump, with their models in local orbitals, in the DFT code (71 atoms): 3,242 s on 16 vCPUs (AMD EPYC 9755).", "RPBE stresses of the perfect crystal, for its volume, in the DFT code (2 atoms): 15 s on 8 vCPUs (AMD EPYC).", "RPBE single points along a jump, with their models in local orbitals, in the DFT code (71 atoms): 1,544 s on 16 vCPUs (AMD EPYC).", "LAK stresses of the perfect crystal, for its volume, in the DFT code (2 atoms): 19 s on 8 vCPUs (AMD EPYC).", "LAK single points along a jump, with their models in local orbitals, in the DFT code (71 atoms): 2,689 s on 16 vCPUs (Intel Xeon 6975P-C).", "r²SCAN residual resistivity in the DFT code (71 atoms): 610 s on 16 vCPUs (Intel Xeon 6975P-C)."]}